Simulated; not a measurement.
{"conductor": "PtAl (B20)", "space_group": "P2_13 (198)", "shape": "a free-standing (111) film whose faces are the two unlike sides of one cut, with the upper ending in Pt that, as cut, lies 0.87 Å above the next layer, of Al", "atoms_in_the_bare_cut's_repeat": "Al16Pt16", "nominal_thickness_nm_at_r²SCAN's_lattice": 1.13, "series": ["The (111) films of PtAl (B20) whose faces are the two unlike sides of one cut, with the upper ending in Pt that, as cut, lies 0.87 Å above the next layer, of Al", "Conductors' bare films of about 1.15 nm in thickness"], "about": "The ballistic conductance counts the channels that are open along the current, with the atoms at rest. It's the most that this perfect periodic structure could pass, with ideal contacts, and isn't a resistivity: a real line conducts far less once it's longer than a mean free path, and roughness can scatter its surface's states most.", "method": "Plane-wave PAW DFT in VASP, in r²SCAN, PBEsol, RPBE and PBEsol+SOC, at 450 eV, with the datasets Al and Pt, about 15 Å of vacuum and no dipole correction. The structure is r²SCAN's, and in PBEsol and RPBE it's scaled evenly to that method's own bulk volume, without being relaxed again. PBEsol+SOC adds spin–orbit coupling to PBEsol's converged potential, without further self-consistency. The self-consistent run, which gives the work function, has a Gaussian smearing of 0.06 eV, and k-points that span 60 Å or more. In its fixed potential we took the bands and their slopes at 56 k-points in r²SCAN. Our own script then continued each level linearly across its cell of that mesh, found the chemical potential at 300 K, and averaged the number of open channels over the electrons' energies. The bulk's values are calculated likewise, along the same direction. The nominal thickness is that of a layer that holds the conductor's atoms at the bulk's mean volume for an atom. The excess energy is at 0 K, over as much of the bulk crystal as its atoms make. 1 fΩ m² is 10⁻¹⁵ Ω m², and one quantum is 77.5 µS.", "structure_found_by": "It's a flat cut through the crystal. It keeps r²SCAN's bulk lattice along its plane, in the shortest repeat. PBEsol relaxed all its atoms, both as cut and from a shaken start with no symmetry. The shaken one ended no lower, to within 9 meV, so r²SCAN then relaxed the other. Longer repeats and other packings weren't searched, so it needn't be the lowest form, and a real film might reconstruct or break up. r²SCAN's relaxation has 0.1 eV of smearing, and k-points that span 40 Å or more. With those it also tried a start with parallel moments and one with mixed signs. No moment of 0.1 μB stayed that lowers the cell by 3 meV, so the final runs start with no spin.", "tests": "Our sums gave free electrons' exact conductance within 1% in one, two and three dimensions, but they can miscount at a node or a small gap, usually upwards, unless the mesh there is very fine. Several metals' bulk conductances are within about 1% of those that a second code, our DFT code, gave by another method, and CoSi's and CuAl2's within 3%. A finer mesh moved most tested bulks' by at most about 1%. In seven films, of Cu, Ru, Mo, NiAl, MoP, CoSi and NbAs, a cutoff of 600 eV, 5 Å more vacuum, denser k-points or a finer mesh for the bands moved r²SCAN's conductance by at most 1.1%, its excess energy by 0.4% and its work function by 0.03 eV (0.7%). ", "lab_check": "The conductance hasn't been checked against measurements. The work functions missed our check, on 24 clean faces of ten elements, in films of 1.5 nm or more, against Derry, Kern and Worth's recommended values (as arXiv:1902.07811 quotes them). On average r²SCAN's were 0.28 eV (5.9%) off, PBEsol's 0.20 eV (4.2%) and RPBE's 0.41 eV (8.7%), mostly too low, where our mark was 5%. Their changes between faces were 38 to 43% off, against a mark of 35%, though about 89% had the right sign.", "results": {"r²SCAN": {"ballistic_conductance_along": {"[10-1]": {"in_quanta_of_2e2_over_h_per_nm_of_width": 3.04, "per_area_of_the_cross_section_per_fOhm_m2": 0.209, "the_bulk's_per_fOhm_m2": 0.196, "over_the_bulk's": 1.07, "quanta_with_the_chemical_potential_shifted_by_eV": {"-0.2": 3.46, "-0.1": 3.08, "+0.1": 3.63, "+0.2": 3.08}}, "[1-21]": {"in_quanta_of_2e2_over_h_per_nm_of_width": 3.11, "per_area_of_the_cross_section_per_fOhm_m2": 0.214, "the_bulk's_per_fOhm_m2": 0.2, "over_the_bulk's": 1.07, "quanta_with_the_chemical_potential_shifted_by_eV": {"-0.2": 3.55, "-0.1": 3.15, "+0.1": 3.65, "+0.2": 3.08}}}, "density_of_states_at_the_chemical_potential_per_eV_and_atom_of_the_conductor": 0.243, "the_bulk's_density_of_states": 0.136, "mean_of_the_two_faces'_work_functions_eV": 4.73, "excess_energy_eV_per_atom": 0.328, "excess_energy_per_nominal_surface_J_m2": 2.04}, "PBEsol": {"lengths_scaled_by": 0.9981, "ballistic_conductance_along": {"[10-1]": {"in_quanta_of_2e2_over_h_per_nm_of_width": 3.13, "per_area_of_the_cross_section_per_fOhm_m2": 0.216, "the_bulk's_per_fOhm_m2": 0.203, "over_the_bulk's": 1.07, "quanta_with_the_chemical_potential_shifted_by_eV": {"-0.2": 3.42, "-0.1": 3.22, "+0.1": 3.75, "+0.2": 3.17}}, "[1-21]": {"in_quanta_of_2e2_over_h_per_nm_of_width": 3.19, "per_area_of_the_cross_section_per_fOhm_m2": 0.22, "the_bulk's_per_fOhm_m2": 0.207, "over_the_bulk's": 1.06, "quanta_with_the_chemical_potential_shifted_by_eV": {"-0.2": 3.51, "-0.1": 3.31, "+0.1": 3.78, "+0.2": 3.19}}}, "density_of_states_at_the_chemical_potential_per_eV_and_atom_of_the_conductor": 0.262, "the_bulk's_density_of_states": 0.149, "mean_of_the_two_faces'_work_functions_eV": 4.76, "excess_energy_eV_per_atom": 0.34, "excess_energy_per_nominal_surface_J_m2": 2.12}, "RPBE": {"lengths_scaled_by": 1.0133, "ballistic_conductance_along": {"[10-1]": {"in_quanta_of_2e2_over_h_per_nm_of_width": 3.32, "per_area_of_the_cross_section_per_fOhm_m2": 0.225, "the_bulk's_per_fOhm_m2": 0.226, "over_the_bulk's": 0.995, "quanta_with_the_chemical_potential_shifted_by_eV": {"-0.2": 3.37, "-0.1": 3.58, "+0.1": 3.81, "+0.2": 3.32}}, "[1-21]": {"in_quanta_of_2e2_over_h_per_nm_of_width": 3.37, "per_area_of_the_cross_section_per_fOhm_m2": 0.229, "the_bulk's_per_fOhm_m2": 0.231, "over_the_bulk's": 0.989, "quanta_with_the_chemical_potential_shifted_by_eV": {"-0.2": 3.42, "-0.1": 3.61, "+0.1": 3.81, "+0.2": 3.33}}}, "density_of_states_at_the_chemical_potential_per_eV_and_atom_of_the_conductor": 0.291, "the_bulk's_density_of_states": 0.185, "mean_of_the_two_faces'_work_functions_eV": 4.57, "excess_energy_eV_per_atom": 0.274, "excess_energy_per_nominal_surface_J_m2": 1.66}, "PBEsol+SOC": {"lengths_scaled_by": 0.9981, "ballistic_conductance_along": {"[10-1]": {"in_quanta_of_2e2_over_h_per_nm_of_width": 2.91, "per_area_of_the_cross_section_per_fOhm_m2": 0.2, "the_bulk's_per_fOhm_m2": 0.199, "over_the_bulk's": 1.0, "quanta_with_the_chemical_potential_shifted_by_eV": {"-0.2": 3.12, "-0.1": 2.82, "+0.1": 3.58, "+0.2": 3.2}}, "[1-21]": {"in_quanta_of_2e2_over_h_per_nm_of_width": 2.96, "per_area_of_the_cross_section_per_fOhm_m2": 0.204, "the_bulk's_per_fOhm_m2": 0.201, "over_the_bulk's": 1.01, "quanta_with_the_chemical_potential_shifted_by_eV": {"-0.2": 3.17, "-0.1": 2.87, "+0.1": 3.64, "+0.2": 3.21}}}, "density_of_states_at_the_chemical_potential_per_eV_and_atom_of_the_conductor": 0.273, "the_bulk's_density_of_states": 0.167}}, "agreement_on_the_conductance_per_area": {"[10-1]": {"range_across_methods_as_percent_of_their_mean": 12, "it_is": "within 3% of the bulk's in at least one method"}, "[1-21]": {"range_across_methods_as_percent_of_their_mean": 11, "it_is": "within 3% of the bulk's in at least one method"}}, "inside_the_film": {"about": "In r²SCAN. The shares of the conductance along [10-1] weigh each state by its projections on the atoms' spheres, which favour d orbitals.", "layers": 16, "spacings_of_the_top_layers_in_the_bulk_and_here_A": [[0.87, 0.597], [0.875, 0.808], [0.88, 0.978]], "percent_of_the_conductance_by_layer_from_the_top": [["Pt", 5.8], ["Al3", 3.7], ["Pt3", 16.2], ["Al", 0.6], ["Pt", 7.3], ["Al3", 2.4], ["Pt3", 14.0], ["Al", 0.5], ["Pt", 4.7], ["Al3", 1.9], ["Pt3", 14.5], ["Al", 0.9], ["Pt", 5.5], ["Al3", 2.8], ["Pt3", 17.6], ["Al", 1.6]]}, "structure_in_r²SCAN": {"repeat_A": [[6.8977, 0.0, 0.0], [3.4488, 5.9736, 0.0]], "currents'_directions": {"[10-1]": [1.0, 0.0, 0.0], "[1-21]": [0.0, -1.0, 0.0]}, "atoms_A": [["Al", 0.0, 0.0, 7.749], ["Pt", 8.609, 4.221, 8.463], ["Pt", 6.248, 2.381, 8.463], ["Pt", 5.836, 5.345, 8.463], ["Al", 1.722, 1.731, 9.157], ["Al", 4.087, 3.616, 9.157], ["Al", 4.537, 0.626, 9.157], ["Pt", 0.0, 0.0, 10.291], ["Al", 6.898, 3.982, 10.348], ["Pt", 5.145, 2.239, 11.194], ["Pt", 2.815, 0.399, 11.194], ["Pt", 2.386, 3.336, 11.194], ["Al", 8.595, 5.726, 12.104], ["Al", 7.559, 1.64, 12.104], ["Al", 4.539, 4.58, 12.104], ["Pt", 6.898, 3.982, 12.964], ["Al", 3.449, 1.991, 13.168], ["Pt", 1.728, 0.257, 14.012], ["Pt", 2.807, 4.349, 14.012], ["Pt", 5.811, 1.368, 14.012], ["Al", 5.193, 3.747, 14.926], ["Al", 7.546, 5.576, 14.926], ["Al", 7.953, 2.624, 14.926], ["Pt", 3.449, 1.991, 15.781], ["Al", 0.0, 0.0, 15.899], ["Pt", 8.596, 4.125, 16.876], ["Pt", 6.172, 2.44, 16.876], ["Pt", 5.925, 5.381, 16.876], ["Al", 1.631, 1.721, 17.684], ["Al", 4.124, 3.701, 17.684], ["Al", 4.592, 0.551, 17.684], ["Pt", 0.0, 0.0, 18.281]]}, "run_times": ["r²SCAN relaxation of a bulk crystal, in VASP, 2 runs (8 atoms): 48 to 188 s each on 16 vCPUs (AMD EPYC).", "r²SCAN bands of a bulk crystal, in VASP (8 atoms): 1,477 s on 32 vCPUs (AMD EPYC).", "PBEsol relaxation of a bulk crystal, in VASP, 2 runs (8 atoms): 23 to 57 s each on 16 vCPUs (AMD EPYC, Intel Xeon).", "PBEsol bands of a bulk crystal, in VASP (8 atoms): 867 s on 32 vCPUs (Intel Xeon).", "RPBE relaxation of a bulk crystal, in VASP, 2 runs (8 atoms): 16 to 48 s each on 16 vCPUs (Intel Xeon).", "RPBE bands of a bulk crystal, in VASP (8 atoms): 452 s on 32 vCPUs (AMD EPYC).", "PBEsol bands with spin–orbit coupling of a bulk crystal, in VASP (8 atoms): 1,218 s on 32 vCPUs (Intel Xeon).", "PBEsol relaxation of a film, in VASP, 2 runs (32 atoms): 781 to 3,097 s each on 32 vCPUs (AMD EPYC, Intel Xeon).", "r²SCAN relaxation of a film, in VASP (32 atoms): 1,029 s on 32 vCPUs (Intel Xeon).", "r²SCAN single point of a film, in VASP, 2 runs (32 atoms): 1,361 to 2,390 s each on 32 vCPUs (AMD EPYC, Intel Xeon).", "r²SCAN bands of a film, in VASP (32 atoms): 2,356 s on 32 vCPUs (AMD EPYC).", "r²SCAN single point of a bulk crystal, in VASP (8 atoms): 364 s on 16 vCPUs (AMD EPYC).", "PBEsol bands of a film, in VASP (32 atoms): 1,126 s on 32 vCPUs (AMD EPYC).", "PBEsol single point of a bulk crystal, in VASP (8 atoms): 191 s on 16 vCPUs (AMD EPYC).", "RPBE bands of a film, in VASP (32 atoms): 1,575 s on 32 vCPUs (AMD EPYC).", "RPBE single point of a bulk crystal, in VASP (8 atoms): 112 s on 16 vCPUs (AMD EPYC).", "PBEsol bands with spin–orbit coupling of a film, in VASP (32 atoms): 5,698 s on 32 vCPUs (AMD EPYC)."]}